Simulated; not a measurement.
{"formula": "Ti6CuAl5", "space_group": "Cmmm", "property": "orbital make-up of the electronic states", "method": {"name": "r²SCAN, with Löwdin's projections of the states", "program": "our DFT code", "known_error": "In our tests on 61 crystals, our DFT code and VASP agreed within 0.05 eV on a centre and 1 point on a share nine times in ten, but another choice of orbitals often changes a share by 10 to 60% of itself, and typically moves a centre by 0.1 eV, or by 0.3 for an early metal's d and 0.7 for a metal's p."}, "notes": ["Our DFT code projects the states on free atoms' orbitals, made orthogonal by Löwdin's method, and our own script averages over energy, so counts and shares are approximate.", "A shell's centre is the mean energy of the middle 80% of its filled states, over all its element's atoms, and its marks are the means around their 10% and 90% points. Its count includes its share of the bonds, so a formally empty shell has one too.", "Energies are from the Fermi level, and states are counted down to −12 eV, or −17 for Ti 3d and Al 3p. A shell may have gaps between its marks, so its centre is a mean and needn't be a level. Weight in a distant band can pull a mark far out, and the centre too.", "Densities of states are of both spins, and are converged to about 5%, except beside narrow peaks and in dips. Those at the Fermi level are averaged over about 0.1 eV, so beside a steep edge they take in its tail.", "The rest of the states lies in shells that aren't named, such as most elements' outer s, or in no orbital, as between the atoms. Most metals' empty p shells aren't projected on, so their neighbours' counts and shares take in part of that weight.", "The remaining notes are on the crystal's structure and ground state.", "r²SCAN can give a metal moments that are too large, or that the real one lacks, and can choose the wrong order."], "structure": {"cell": {"a": 3.935, "b": 11.742, "c": 8.264}, "sites": [["Ti", "4k", 0, 0, 0.2522], ["Ti", "8n", 0, 0.3337, 0.2434], ["Cu", "2b", 0.5, 0, 0], ["Al", "2c", 0.5, 0, 0.5], ["Al", "4i", 0, 0.1584, 0], ["Al", "4j", 0, 0.1675, 0.5]], "relaxed_in": "r²SCAN", "starting_structure": "a calculated one from the Alexandria database"}, "values": {"filled_shells": {"Ti 3d": {"electrons_per_atom": 3.0, "centre_eV": -1.77, "lower_mark_eV": -4.1, "upper_mark_eV": -0.4}, "Cu 3d": {"electrons_per_atom": 9.6, "centre_eV": -3.37, "lower_mark_eV": -3.9, "upper_mark_eV": -2.4}, "Al 3p": {"electrons_per_atom": 2.5, "centre_eV": -3.11, "lower_mark_eV": -6.6, "upper_mark_eV": -1.0}}, "states_at_the_fermi_level_per_eV_per_atom": 0.38, "mean_states_per_eV_per_atom_in_ranges_from_the_fermi_level": {"−1.5 to 0 eV": 0.63, "−0.3 to 0 eV": 0.42, "0 to 0.3 eV": 0.54, "0 to 1.5 eV": 0.85}, "shares_at_the_fermi_level_percent": {"Ti 3d": 74, "Al 3p": 14, "Cu 3d": 2, "the rest": 9}, "states_at_the_fermi_level_per_eV_per_atom_of_its_element": {"Ti 3d": 0.57, "Cu 3d": 0.1, "Al 3p": 0.13}}, "ground_state": {"method": "r²SCAN", "program": "our DFT code", "energy_above_hull_meV_per_atom": 12, "magnetic_order": "antiferromagnetic"}, "notes_on_the_results": {"notes": ["Within 1.5 eV of the Fermi level the density of states, per eV and atom and averaged over about 0.1 eV, is highest (1.13) at the upper end of that range. Within 1.5 eV of the Fermi level it is lowest (0.38) at the Fermi level."]}, "run_times": {"this_property": ["Our DFT code, r²SCAN single point with density of states (12 atoms, 500 k-points, 2,592-point k-mesh for the density of states, spin-polarised): 2.6 min on 16 vCPUs (AMD EPYC)."]}}